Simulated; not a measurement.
{"property": "formation energy and charge levels of a defect in a 2D semiconductor or insulator", "host": "monolayer HfS₂ (1T)", "formula": "HfS2", "defect": "an interstitial of Ti inside the layer", "symbol": "Ti_i", "series": ["Interstitials in monolayer HfS₂, with what is put in changing", "Monolayers with Ti as an interstitial, with the host changing"], "method": "Plane-wave PAW DFT in our DFT code, on a free-standing monolayer that repeats only in its plane, with no symmetry and no vibrations. r²SCAN+rVV10 made 81 rough relaxations in a cell of 36 sites at one k-point, from different sites, remade bonds, random moves and net spins, and from the lowest neutral shapes among 120 relaxations in the learned potential PET-MAD and in another. r²SCAN+rVV10 relaxed the lowest few at each charge in the main cell of 108 sites at Γ, and HSE06, which has no dispersion here, relaxed the lowest few of those, and each charge's shape at the next. r²SCAN+rVV10 also tried HSE06's lowest. rev-vdW-DF2 relaxed only r²SCAN+rVV10's lowest, or failing that HSE06's. Each of these three functionals has its own lattice, which is held. Forces were brought under 0.025 eV/Å. The charges from −2 to +2 were tried. The screened hybrid is a single point on HSE06's structure. It is r²SCAN with a share of exact exchange that follows the sheet's calculated screening, from 10% at short range to 100% at long range. Spin–orbit coupling is only in the values that name it, which are single points with any moment along the normal. Each listed charge's lowest state in the main cell was tested by our DFT code's search for lower electronic states. A charged cell is corrected to a lone defect by our own form of the dielectric-slab correction (after Komsa and others, Phys. Rev. X 4, 031044), with r²SCAN+rVV10's static polarisabilities and the far atoms' potentials.", "lab_check_and_known_error": "This kind missed its lab check for levels, sites and ionisation energies, and passed it for the type of doping. The levels were measured by tunnelling in Mo and W dichalcogenides on substrates, while these sheets are free, and are themselves uncertain by 0.1 to 0.35 eV. With spin–orbit shifts added, HSE06's one-electron levels missed 21 measured depths by 0.30 eV on average (14% of the gap, against a mark of 10%), mostly by being shallower, and ordered 87% of clearly different pairs rightly. Its charge transition levels missed 12 by 0.29 eV (15%), the screened hybrid's by 0.27 (14%), and both ordered only 55% rightly. HSE06 had the measured type of doping in 24 of 26 cases, and the site, shape or spin in 10 of 14, some of them measured on thicker crystals, and two hosts' ionisation energies missed by 3% on average. Before doubtful measurements were set aside those were 25 of 29, 10 of 15 and, for three hosts, 6%. No formation energy was checked against a measurement. In r²SCAN+rVV10, and mostly in Mo and W dichalcogenides, a cell about twice as large moved formation energies and levels by 0.02 eV on average (under 1% of the mean energy or gap), though a shallow carrier's can move by 0.2. In that functional VASP repeated 49 formation energies to 0.02 eV on average (0.7% of their mean size), and 99 levels to under 0.01 eV (0.3% of the gap). In 59 cases from across this kind, a search with three times the starts found an HSE06 state that was over 0.1 eV lower (4% of a typical gap) at 10 of 195 charges, by up to 0.85 eV, though at none in a Mo or W dichalcogenide.", "definitions": "A defect counts as named while its guests stay near their sites and no other atom leaves its own by most of a bond. Other defects of the same atoms, such as swaps, weren't searched in full. Charge transition levels are thermodynamic, between the lowest shapes and spins found at each charge, and include the weakly screened energy of charging a sheet in vacuum. Of the band gaps, only the screened hybrid's and G₀W₀'s have that energy too, so a level just beyond another method's edge (a negative depth) can be inside a free sheet's gap. The screened hybrid's depths can be a few tenths of an eV too large, as its gap is mostly wider than G₀W₀'s and lacks spin–orbit coupling. A substrate or a dielectric would narrow the gap, and make donors and acceptors shallower. A carrier spreads over the cell if its mean weight on the outer half of the atoms is over 60% of that on all. A charge that is only such a carrier isn't counted, and a method that doesn't hold a charge has no value for its levels. A defect that is positive at mid-gap acts as a donor, and one that is negative as an acceptor, while a neutral one may still be a deep trap. There two charges are given where a level lies within 0.1 eV, and a neutral defect's spread carrier counts as given up. The screening length is 2π times the in-plane polarisability. One-electron levels are Kohn–Sham eigenvalues above that method's valence band, aligned by the far atoms with no charge correction. They're among the ten bands on either side of the last filled one, less those that spread over the cell. Without spin or spin–orbit coupling each holds two electrons. HSE06's solid reservoirs have r²SCAN+rVV10's cells, which are scaled to its own minimum unless they hold layers, chains or molecules. In a limit that is rich in one of the host's elements, the monolayer sets the other's, and no further compound is considered. A method in which the monolayer is unstable against its elements has no such limits. Heights count from the bent sheet, and nearest atoms are in Å from the defect's middle, with z along the normal. Moments are Hirshfeld's. A small v is a vacancy.", "notes": ["In HSE06 and r²SCAN+rVV10 neutral Ti_i is metastable, since the same atoms are lower as another defect, which is described at the end. No barrier between them was calculated, and no other neutral value is of that form.", "Ti_i(0) is counted, in r²SCAN+rVV10 and the runs that start from it, with a net spin of 2 μB.", "At the charge -1, r²SCAN+rVV10 didn't hold a further electron at the defect.", "At the charge -2, r²SCAN+rVV10 didn't hold a further electron at the defect.", "The charge +3 wasn't tried, and may be stable too."], "host_values": {"lattice_constants_Å": {"HSE06": [3.649], "r²SCAN+rVV10": [3.633], "rev-vdW-DF2": [3.629]}, "bonds_in_HSE06_Å": {"Hf–S": [2.55]}, "band_gap_eV": {"HSE06": 2.18, "screened hybrid": 3.05, "r²SCAN+rVV10": 1.63, "rev-vdW-DF2": 1.22, "r²SCAN+rVV10 with spin–orbit coupling": 1.56, "G₀W₀ from r²SCAN, on HSE06's structure": 3.04}, "valence_band_from_the_vacuum_eV": {"HSE06": -7.06, "screened hybrid": -7.5, "r²SCAN+rVV10": -6.71, "rev-vdW-DF2": -6.52, "r²SCAN+rVV10 with spin–orbit coupling": -6.64}, "static_screening_length_in_r²SCAN+rVV10_Å": 101.8, "carriers_trapped_by_the_perfect_sheet": {"about": "In the same cells and methods, the sheet with no defect was searched for a pair of holes or of electrons that traps itself, from joined atoms and broken bonds, and in HSE06 for a single carrier, from a few distortions. A positive depth means that they are lower trapped than in the band, and a negative one that the state is metastable. No barrier to trapping was calculated, and none of this was checked against a measurement.", "states": [{"carriers": "two holes", "structure_in_HSE06": "Of the host's atoms, these have drawn together: S–S from 3.65 to 2.09 Å. Of the host's atoms, these have drawn apart: Hf–S from 2.55 to 3.66 Å (×2). The sheet bends by 0.2 Å across the cell.", "transition": "(+2/0)", "above_the_valence_band_eV": {"HSE06": -0.27, "screened hybrid": 0.06, "r²SCAN+rVV10": -0.7}}]}, "formation_energy_eV_per_formula_unit": {"HSE06": -5.32, "r²SCAN+rVV10": -5.21, "rev-vdW-DF2": -4.72}}, "formation_energy_when_neutral_eV": {"caution": "Some of these results are doubtful; see the notes after them.", "from hcp Ti": {"HSE06": 1.63, "r²SCAN+rVV10": 1.75, "rev-vdW-DF2": 1.47}, "notes_on_the_results": {"caution": ["The defect overlaps its images, so this value depends on the cell's size. In r²SCAN+rVV10 it moves by +0.17 eV from Γ to the zone's boundary. In r²SCAN+rVV10 and rev-vdW-DF2 a carrier spreads over the cell, unlike in HSE06. At the charge 0, r²SCAN+rVV10 has another shape or spin than HSE06, and rev-vdW-DF2 starts from that. At the charge 0 the same atoms were 1.0 eV lower as another defect, in HSE06, which isn't counted."]}}, "energy_released_as_the_free_neutral_atom_joins_the_sheet_eV": {"HSE06": 2.46, "r²SCAN+rVV10": 3.13, "rev-vdW-DF2": 3.93}, "charge_with_the_Fermi_level_at_mid_gap": {"HSE06": "+2", "screened hybrid": "+2", "r²SCAN+rVV10": "+2 or +1", "rev-vdW-DF2": "+2 or +1"}, "charges_stable_within_the_gap": {"HSE06": [2, 1, 0], "screened hybrid": [2, 1, 0]}, "charge_transition_levels": [{"transition": "(+2/+1)", "caution": "Some of these results are doubtful; see the notes after them.", "from_the_vacuum_eV": {"HSE06": -5.81, "screened hybrid": -5.85, "r²SCAN+rVV10": -5.84, "rev-vdW-DF2": -5.9, "r²SCAN+rVV10 with spin–orbit coupling": -5.84}, "above_the_valence_band_eV": {"HSE06": 1.25, "screened hybrid": 1.64, "r²SCAN+rVV10": 0.87, "rev-vdW-DF2": 0.62, "r²SCAN+rVV10 with spin–orbit coupling": 0.8}, "below_the_conduction_band_eV": {"HSE06": 0.93, "screened hybrid": 1.41, "r²SCAN+rVV10": 0.76, "rev-vdW-DF2": 0.6, "r²SCAN+rVV10 with spin–orbit coupling": 0.76}, "notes_on_the_results": {"caution": ["At the charge +2 the same atoms were 0.4 eV lower as another defect, in r²SCAN+rVV10's rough search, which isn't counted. At the charge +1 the same atoms were 0.6 eV lower as another defect, in r²SCAN+rVV10's rough search, which isn't counted."]}}, {"transition": "(+1/0)", "caution": "Some of these results are doubtful; see the notes after them.", "from_the_vacuum_eV": {"HSE06": -5.19, "screened hybrid": -5.21, "r²SCAN+rVV10": -5.29, "rev-vdW-DF2": -5.5, "r²SCAN+rVV10 with spin–orbit coupling": -5.28}, "above_the_valence_band_eV": {"HSE06": 1.87, "screened hybrid": 2.28, "r²SCAN+rVV10": 1.42, "rev-vdW-DF2": 1.02, "r²SCAN+rVV10 with spin–orbit coupling": 1.36}, "below_the_conduction_band_eV": {"HSE06": 0.31, "screened hybrid": 0.77, "r²SCAN+rVV10": 0.21, "rev-vdW-DF2": 0.2, "r²SCAN+rVV10 with spin–orbit coupling": 0.2}, "notes_on_the_results": {"caution": ["In r²SCAN+rVV10, rev-vdW-DF2 and r²SCAN+rVV10 with spin–orbit coupling a carrier spreads over the cell, unlike in HSE06. At the charge 0, r²SCAN+rVV10 has another shape or spin than HSE06, and rev-vdW-DF2 starts from that. At the charge +1 the same atoms were 0.6 eV lower as another defect, in r²SCAN+rVV10's rough search, which isn't counted. At the charge 0 the same atoms were 1.0 eV lower as another defect, in HSE06, which isn't counted."]}}], "agreement_of_the_methods": "HSE06, r²SCAN+rVV10 and rev-vdW-DF2 agree on the sign of the formation energy from the elements, and span 0.28 eV, or 16% of the largest. HSE06, screened hybrid, r²SCAN+rVV10 and rev-vdW-DF2 agree on its charge at mid-gap, though a level lies close to there. From the vacuum, the 4 functionals' (+2/+1) levels span 0.09 eV, or 4% of HSE06's gap. From the vacuum, the 4 functionals' (+1/0) levels span 0.31 eV, or 14% of HSE06's gap.", "states": [{"charge": 2, "method": "HSE06", "net_spin_μB": 0, "structure": "One Hf lies 1.28 Å along the normal and 0.55 Å sideways from a site of Hf, with 4 S at 2.41 (×2), 2.44 and 2.48 Å, 1 Ti at 2.79 Å and 4 Hf at 3.48 (×2) and 4.04 (×2) Å. From it, that site's other neighbours are 2 S at 4.14 Å. One Ti lies 1.17 Å along the normal and 0.60 Å sideways from a site of Hf, with 4 S at 2.30 (×2), 2.38 and 2.46 Å and 5 Hf at 2.79, 3.39 (×2) and 4.02 (×2) Å. The sheet bends by 0.3 Å across the cell.", "Bader_charges_e": ["Hf +1.96", "Ti +1.55"], "one_electron_levels_in_the_gap_eV": {"HSE06": ["0.61: filled, 47% on Ti, 29% on Hf, 23% on S"], "r²SCAN+rVV10 with spin–orbit coupling": ["0.62 (×2): filled"]}, "charge_correction_eV": 2.02, "nearest_atoms": ["Hf 0.49 -0.28 -1.37", "Ti -0.51 0.29 1.18", "S 1.53 -0.88 0.80", "S -1.59 0.92 -0.94", "S -2.03 -1.35 1.74", "S 0.15 2.43 1.74", "S 2.16 1.37 -1.90", "S -0.10 -2.55 -1.90", "Hf -3.74 -0.10 0.27", "Hf -1.79 3.29 0.27", "Hf 1.82 -3.32 -0.31", "Hf 3.79 0.08 -0.31", "S -3.57 2.06 1.62", "S 3.61 -2.08 -1.66", "Hf 1.90 3.27 -0.04", "Hf -1.88 -3.28 -0.05"], "next_states_found": [{"higher_by_eV": {"HSE06": 0.23}, "net_spin_μB": 2, "structure": "One Hf lies 1.19 Å along the normal and 0.55 Å sideways from a site of Hf, with 4 S at 2.39 (×2), 2.44 and 2.46 Å, 1 Ti at 2.81 Å and 4 Hf at 3.49 (×2) and 3.97 (×2) Å. From it, that site's other neighbours are 2 S at 4.14 Å. One Ti lies 1.28 Å along the normal and 0.60 Å sideways from a site of Hf, with 4 S at 2.36 (×2), 2.44 and 2.51 Å and 5 Hf at 2.81, 3.44 (×2) and 4.00 (×2) Å. The sheet bends by 0.4 Å across the cell."}]}, {"charge": 1, "method": "HSE06", "net_spin_μB": 1, "structure": "One Hf lies 1.27 Å along the normal and 0.49 Å sideways from a site of Hf, with 4 S at 2.43 (×2), 2.45 and 2.51 Å, 1 Ti at 2.71 Å and 4 Hf at 3.50 (×2) and 3.92 (×2) Å. From it, that site's other neighbours are 2 S at 4.15 Å. One Ti lies 1.15 Å along the normal and 0.53 Å sideways from a site of Hf, with 4 S at 2.35 (×2), 2.39 and 2.50 Å and 5 Hf at 2.71, 3.41 (×2) and 3.87 (×2) Å. The sheet bends by 0.4 Å across the cell.", "largest_moments_μB": ["Ti 0.48", "Hf 0.12", "Hf 0.08", "Hf 0.07"], "Bader_charges_e": ["Hf +1.83", "Ti +1.43"], "one_electron_levels_in_the_gap_eV": {"HSE06": ["0.75: up, filled, 46% on Ti, 33% on Hf, 21% on S", "1.31: up, filled, 36% on S, 35% on Ti, 30% on Hf", "1.04: down, filled, 42% on Ti, 37% on Hf, 21% on S"], "r²SCAN+rVV10 with spin–orbit coupling": ["0.66: filled", "0.88: filled", "1.15: filled"]}, "charge_correction_eV": 0.55, "nearest_atoms": ["Hf 0.44 -0.25 -1.33", "Ti -0.45 0.26 1.17", "S 1.59 -0.92 0.79", "S -1.65 0.95 -0.91", "S 0.11 2.45 1.79", "S -2.07 -1.33 1.79", "S 2.16 1.36 -1.89", "S -0.10 -2.55 -1.89", "Hf -1.80 3.27 0.31", "Hf -3.73 -0.08 0.32", "Hf 3.77 0.06 -0.33", "Hf 1.83 -3.30 -0.33", "Hf 1.82 3.16 0.00", "Hf -1.83 -3.16 0.00", "S -3.63 2.09 1.66", "S 3.65 -2.11 -1.69"], "next_states_found": [{"higher_by_eV": {"HSE06": 0.28}, "net_spin_μB": 3, "structure": "One Hf lies 1.21 Å along the normal and 0.47 Å sideways from a site of Hf, with 4 S at 2.41 (×2) and 2.46 (×2) Å, 1 Ti at 2.76 Å and 4 Hf at 3.52 (×2), 3.92 and 3.94 Å. From it, that site's other neighbours are 2 S at 4.16 Å. One Ti lies 1.15 Å along the normal and 0.80 Å sideways from a site of Hf, with 4 S at 2.40 (×2), 2.52 and 2.54 Å and 5 Hf at 2.76, 3.22 (×2) and 3.93 (×2) Å. The sheet bends by 0.3 Å across the cell."}, {"higher_by_eV": {"HSE06": 0.33}, "net_spin_μB": 1, "structure": "One Hf lies 1.27 Å along the normal and 0.55 Å sideways from a site of Hf, with 4 S at 2.40 (×2), 2.44 and 2.48 Å, 1 Ti at 2.78 Å and 4 Hf at 3.48 (×2) and 4.04 (×2) Å. From it, that site's other neighbours are 2 S at 4.12 Å. One Ti lies 1.17 Å along the normal and 0.60 Å sideways from a site of Hf, with 4 S at 2.30 (×2), 2.38 and 2.46 Å and 3 Hf at 2.78 and 3.39 (×2) Å. The sheet bends by 0.3 Å across the cell."}]}, {"charge": 0, "method": "HSE06", "net_spin_μB": 0, "structure": "One Hf lies 1.27 Å along the normal and 0.44 Å sideways from a site of Hf, with 4 S at 2.45 (×2), 2.47 and 2.54 Å, 1 Ti at 2.63 Å and 4 Hf at 3.51, 3.53, 3.73 and 3.79 Å. From it, that site's other neighbours are 2 S at 4.14 and 4.16 Å. One Ti lies 1.10 Å along the normal and 0.50 Å sideways from a site of Hf, with 4 S at 2.35 (×2), 2.40 and 2.53 Å and 5 Hf at 2.63, 3.40, 3.42, 3.67 and 3.73 Å. The sheet bends by 0.4 Å across the cell.", "Bader_charges_e": ["Hf +1.68", "Ti +1.33"], "one_electron_levels_in_the_gap_eV": {"HSE06": ["1.12: filled, 43% on Ti, 37% on Hf, 20% on S", "1.61: filled, 41% on Hf, 32% on S, 26% on Ti"], "r²SCAN+rVV10 with spin–orbit coupling": ["0.64: filled", "0.86: filled", "1.13: filled"]}, "nearest_atoms": ["Hf 0.40 -0.22 -1.35", "Ti -0.41 0.25 1.12", "S 1.64 -0.96 0.75", "S -1.72 0.98 -0.92", "S 0.06 2.43 1.84", "S -2.06 -1.28 1.82", "S 2.19 1.32 -1.94", "S -0.07 -2.56 -1.93", "Hf -1.82 3.24 0.33", "Hf -3.72 -0.07 0.34", "Hf 1.74 2.99 -0.02", "Hf -1.75 -3.04 -0.01", "Hf 3.77 0.03 -0.38", "Hf 1.85 -3.29 -0.38", "S -3.67 2.11 1.69", "S 3.70 -2.15 -1.74"], "next_states_found": [{"higher_by_eV": {"HSE06": 0.07}, "net_spin_μB": 2, "structure": "One Hf lies 1.26 Å along the normal and 0.50 Å sideways from a site of Hf, with 4 S at 2.43 (×2), 2.45 and 2.51 Å, 1 Ti at 2.69 Å and 4 Hf at 3.50 (×2) and 3.92 (×2) Å. From it, that site's other neighbours are 2 S at 4.14 Å. One Ti lies 1.15 Å along the normal and 0.53 Å sideways from a site of Hf, with 4 S at 2.35 (×2), 2.39 and 2.50 Å and 5 Hf at 2.69, 3.41 (×2) and 3.87 (×2) Å. The sheet bends by 0.4 Å across the cell."}, {"higher_by_eV": {"HSE06": 0.36}, "net_spin_μB": 4, "structure": "One Hf lies 1.20 Å along the normal and 0.48 Å sideways from a site of Hf, with 4 S at 2.41 (×2) and 2.46 (×2) Å, 1 Ti at 2.74 Å and 4 Hf at 3.51 (×2) and 3.92 (×2) Å. From it, that site's other neighbours are 2 S at 4.15 Å. One Ti lies 1.15 Å along the normal and 0.79 Å sideways from a site of Hf, with 4 S at 2.40 (×2), 2.51 and 2.54 Å and 5 Hf at 2.74, 3.23 (×2) and 3.93 (×2) Å. The sheet bends by 0.3 Å across the cell."}]}], "lowest_neutral_shapes_of_the_search": [{"method": "r²SCAN+rVV10, roughly, in the small cell", "above_the_lowest_eV": 0.0, "net_spin_μB": 0, "structure": "One Hf lies 1.26 Å along the normal and 0.48 Å sideways from a site of Hf, with 4 S at 2.42 (×2), 2.45 and 2.57 Å, 1 Ti at 2.65 Å and 4 Hf at 3.49 (×2), 3.76 and 3.80 Å. From it, that site's other neighbours are 2 S at 4.13 Å. One Ti lies 1.12 Å along the normal and 0.53 Å sideways from a site of Hf, with 4 S at 2.33 (×2), 2.38 and 2.56 Å and 5 Hf at 2.65, 3.40 (×2), 3.71 and 3.75 Å. The sheet bends by 0.2 Å across the cell."}, {"method": "r²SCAN+rVV10, roughly, in the small cell", "above_the_lowest_eV": 0.48, "net_spin_μB": 4, "structure": "One Hf lies 1.20 Å along the normal and 0.53 Å sideways from a site of Hf, with 4 S at 2.40 (×2), 2.46 and 2.48 Å, 1 Ti at 2.71 Å and 4 Hf at 3.48 (×2) and 3.90 (×2) Å. From it, that site's other neighbours are 2 S at 4.12 Å. One Ti lies 1.13 Å along the normal and 0.73 Å sideways from a site of Hf, with 4 S at 2.35 (×2) and 2.50 (×2) Å and 5 Hf at 2.71, 3.28 (×2) and 3.88 (×2) Å. The sheet bends by 0.2 Å across the cell."}, {"method": "r²SCAN+rVV10, roughly, in the small cell", "above_the_lowest_eV": 1.38, "net_spin_μB": 2, "structure": "One Hf lies 1.09 Å along the normal and 0.66 Å sideways from a site of Hf, with 5 S at 2.39, 2.46 (×2) and 2.67 (×2) Å, 1 Ti at 2.60 Å and 4 Hf at 3.34, 3.36 and 3.85 (×2) Å. From it, that site's other neighbours are 1 S at 4.73 Å. One Ti lies 1.00 Å along the normal and 0.75 Å sideways from a site of Hf, with 5 S at 2.30, 2.44 (×2) and 2.73 (×2) Å and 5 Hf at 2.60, 3.21 (×2) and 3.83 (×2) Å. Around a taken site of Hf, S–S has closed from 3.63 to 3.06 Å. The sheet bends by 0.2 Å across the cell."}, {"method": "r²SCAN+rVV10, roughly, in the small cell", "above_the_lowest_eV": 2.02, "net_spin_μB": 0, "structure": "One Hf lies 0.48 Å along the normal and 1.26 Å sideways from a site of Hf, with 5 S at 2.39, 2.42, 2.46 (×2) and 2.96 Å, 1 Ti at 2.67 Å and 3 Hf at 2.87, 3.21 and 3.41 Å. From it, that site's other neighbours are 2 S at 3.80 and 4.38 Å. One Ti lies 0.83 Å from the sheet's middle plane, in a hollow, with 5 S at 2.27, 2.46, 2.49, 2.60 and 2.74 Å and 4 Hf at 2.67, 2.71, 3.17 and 3.36 Å. The sheet bends by 0.3 Å across the cell."}], "the_same_neutral_atoms_as_another_defect": {"lower_by_eV": {"HSE06": 1.02, "r²SCAN+rVV10": 1.06}, "method": "HSE06", "net_spin_μB": 2, "structure": "One Ti lies 0.91 Å beyond the sheet's outer plane of atoms, in line with a site of S on the sheet's far side along the normal, with 3 S at 2.36 Å and 3 Hf at 3.11 Å."}, "run_times": ["r²SCAN+rVV10 single point in our DFT code (36 atoms): 14 s on 4 vCPUs (AMD EPYC).", "r²SCAN+rVV10 rough relaxations of the search, up to eight in turn, in our DFT code, 21 runs (37 atoms): 29 to 3,817 s each on 4 vCPUs (AMD EPYC, Intel Xeon).", "relaxations with a learned potential, and not DFT (37 atoms): 16 s on one shared H100.", "relaxations with the learned potential PET-MAD, and not DFT (37 atoms): 72 s on 16 vCPUs (Intel Xeon).", "r²SCAN+rVV10 single point in our DFT code, 5 runs (108 to 109 atoms): 43 to 159 s each on 16 vCPUs (AMD EPYC, Intel Xeon).", "r²SCAN+rVV10 relaxation in our DFT code, 15 runs (109 atoms): 68 to 703 s each on 16 vCPUs (AMD EPYC, Intel Xeon).", "HSE06 single point in our DFT code (108 atoms): 17 s on one H200.", "HSE06 relaxation in our DFT code, 5 runs (109 atoms): 15 to 26 s each on one H100.", "HSE06 relaxation in our DFT code, 7 runs (109 atoms): 200 to 1,604 s each on 16 vCPUs (AMD EPYC, Intel Xeon).", "r²SCAN+rVV10 search for a lower electronic state in our DFT code, 5 runs (109 atoms): 239 to 2,133 s each on 16 vCPUs (AMD EPYC, Intel Xeon).", "HSE06 search for a lower electronic state in our DFT code, 4 runs (109 atoms): 41 to 76 s each on one H100.", "screened hybrid single point in our DFT code (108 atoms): 38 s on one H200.", "screened hybrid single point with a search for a lower electronic state in our DFT code, 3 runs (109 atoms): 50 to 112 s each on one H100.", "rev-vdW-DF2 single point in our DFT code (108 atoms): 30 s on 16 vCPUs (AMD EPYC).", "rev-vdW-DF2 relaxation with a search for a lower electronic state in our DFT code, 3 runs (109 atoms): 73 to 392 s each on 16 vCPUs (AMD EPYC, Intel Xeon).", "r²SCAN+rVV10 spin–orbit single point in our DFT code (108 atoms): 22 s on one H100.", "r²SCAN+rVV10 spin–orbit single point with a search for a lower electronic state in our DFT code, 3 runs (109 atoms): 23 to 41 s each on one H100."]}